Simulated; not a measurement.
{"formula": "Ba4InTaO8", "space_group": "Cmmm", "property": "large polarons", "method": {"name": "r²SCAN, by Fröhlich's model and Feynman's solution of it, from the band masses, the Born charges and the vibrations at Γ", "program": "dft", "known_error": "In our tests on six simple semiconductors and halides, the electrons' coupling lay within 20% of the value that follows from measurements in five (listed by Devreese, arXiv:cond-mat/0004497) and was half of it in CuCl (whose measured phonon we took from memory), and holes, edges of d or f bands and compounds of Pb, Bi or Po weren't tested."}, "notes": ["Spin–orbit coupling is left out. Where an edge is made of the levels of In or Ta, other than s levels, it can change that carrier's mass severalfold, and the other values change with the mass.", "Masses are in electron masses, at the polar phonons' energy from each band edge, and α is the Fröhlich coupling. The model leaves out short-range forces, which can trap a carrier whatever its α.", "Here k is in the reciprocal vectors of the cell that is given.", "The remaining notes are on the crystal's structure and ground state.", "In a wide-gap oxide of Ti, V, Nb, Ta, Mo or W, the gap in r²SCAN is typically 0 to 15% below the measured edge of absorption, by our tests."], "structure": {"cell": {"a": 5.885, "b": 13.358, "c": 5.899}, "sites": [["Ba", "4i", 0, 0.3533, 0], ["Ba", "4j", 0, 0.1458, 0.5], ["In", "2a", 0, 0, 0], ["Ta", "2c", 0.5, 0, 0.5], ["O", "4i", 0, 0.1609, 0], ["O", "4j", 0, 0.3485, 0.5], ["O", "8o", 0.2612, 0, 0.2639]], "relaxed_in": "r²SCAN", "starting_structure": "a calculated one, made by putting other elements into a structure from the Materials Project or the Crystallography Open Database and relaxing it with the learned potential PET-OMat"}, "values": {"electron_frohlich_coupling": 2.4, "electron_polaron_binding_meV": 140, "electron_polaron_mass_m_e": 0.92, "hole_frohlich_coupling": 4.34, "hole_polaron_binding_meV": 261, "hole_polaron_mass_m_e": 6.4, "mean_longitudinal_polar_phonon_meV": 56}, "ground_state": {"method": "r²SCAN", "program": "dft", "energy_above_hull_meV_per_atom": 0, "magnetic_order": "none"}, "notes_on_the_results": {"notes": ["ε∞ is 4.09 and ε₀ is 24.1, and 1/ε∞ − 1/ε₀, as a mean over directions, is 0.202. The longitudinal polar modes that screen most lie between 27 and 82 meV. One mean stands for them only roughly.", "Electrons, at the zone-boundary point k = (0, 1, 0): the conductivity mass is 0.56, and α uses ⟨√m⟩² = 0.56. Summed over the polar modes, α is 2.40, and with a mean phonon of 57 meV the length √(ħ/2mω) is 11.0 Å. The polaron is bound by 140 meV, and its mass is 0.92. Another valley at the zone-boundary point k = (0, 0, 0.5), 0.11 eV further from the gap, is left out.", "Holes, at the zone-boundary point k = (0, 1, 0.5): the conductivity mass is 2.2, and α uses ⟨√m⟩² = 1.8. Summed over the polar modes, α is 4.34, and with a mean phonon of 56 meV the length √(ħ/2mω) is 6.1 Å. The polaron is bound by 261 meV, and its mass is 6.4. The band is no ellipsoid, and by a rough estimate its warping could change the polaron's mass by a tenth to a fifth. Another valley at the zone-boundary point k = (0, 1, 0), 0.06 eV further from the gap, is left out.", "Each band within 0.12 eV of an edge is calculated out to 0.4 Å⁻¹ from it, and interpolated smoothly between the calculated directions. The conductivity mass is from the carriers' mean squared speed in those bands, by Boltzmann's weights. Their kT is set to two fifths of the phonons' energy, so that a parabolic band's current would be carried at that energy.", "For the coupling and the range of masses, a band is taken as a parabola in each direction, which understates α and the polaron's mass where it flattens further out. Where it doesn't reach the phonons' energy, the parabola is fitted where it comes nearest to that, and is rough. In the coupling, a split-off band counts by its Boltzmann factor at 300 K, or is left out if it's over 0.04 eV away and flat in some direction. A polaron's mass is the conductivity mass times the factor that Feynman's whole solution gives for the ellipsoid that best fits its band."]}, "run_times": {"this_property": ["r²SCAN DFPT Γ-point phonons, permittivity and Born charges with their ground state (14 atoms, 36 k-points, further k-points of its own for the field's response): 30 s on 16 vCPUs (AMD EPYC).", "r²SCAN single point with band energies, 8 runs (14 atoms, 36 k-points): from 10 s (bands at 4 k-points) to 19 s (bands at 42 k-points) on 4 vCPUs (AMD EPYC), summing to 2.0 min.", "Together these used 16 vCPU-minutes."]}}